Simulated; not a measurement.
{"formula": "C14H18N2O3S", "space_group": "P-1", "property": "refractive index and optical absorption", "method": {"name": "r²SCAN+rVV10 by independent particles, moved to HSE06's gap, without excitons, local fields, phonons or spin–orbit coupling", "program": "dft", "known_error": "In our tests on three crystals of molecules or rare-gas atoms the refractive index was 6 to 9% too high, partly because their relaxed cells are denser than the measured ones."}, "notes": ["Local fields, which are strong in a molecule or a molecular ion, would lower the index most along its bonds, and can halve the birefringence, though they hardly changed a carbonate's.", "The onsets rest on HSE06's gap, which is too narrow in such crystals, and leave out excitons, which lower a real edge and so take back much of that error, or reverse it. In our two tests, that gap lay 0.3 and 0.4 eV above the measured edge of absorption.", "The remaining notes are on the crystal's structure and ground state.", "In a crystal of molecules, the gap in r²SCAN+rVV10 was typically 35 to 45% narrower than by G₀W₀ in our tests."], "caution": "The crystal's structure or ground state is in some doubt; see the notes after the results.", "values": {"refractive_index_at_long_wavelengths": 1.75, "electronic_permittivity": 3.06, "refractive_index_at_589_nm": 1.81, "refractive_index_at_589_nm_by_polarisation": {"at 36° from a": 1.54, "nearly perpendicular to the ab plane": 1.87, "at 44° from b": 1.98}, "birefringence_at_long_wavelengths": 0.365, "birefringence_at_589_nm": 0.439, "abbe_number": 16, "onset_of_direct_absorption_at_1_per_μm_eV": 3.65, "onset_above_band_gap_eV": 0.06, "onset_of_direct_absorption_at_10_per_μm_eV": 3.95, "direct_absorption_at_589_nm_per_μm": 0, "efficiency_of_an_ideal_solar_cell_0.5_μm_thick_by_direct_absorption_percent": 0.7}, "structure": {"cell": {"a": 8.192, "b": 9.231, "c": 10.967, "alpha": 111.65, "beta": 106.3, "gamma": 98.25}, "sites": [["C", "2i", 0.018, 0.2539, 0.2134], ["C", "2i", 0.0192, 0.268, 0.8274], ["C", "2i", 0.123, 0.9013, 0.8401], ["C", "2i", 0.0928, 0.3489, 0.3724], ["C", "2i", 0.1684, 0.4086, 0.8696], ["C", "2i", 0.2132, 0.9471, 0.3634], ["C", "2i", 0.2294, 0.5068, 0.4163], ["C", "2i", 0.2501, 0.5189, 1.0112], ["C", "2i", 0.2299, 0.434, 0.7705], ["C", "2i", 0.2688, 0.0317, 0.5209], ["C", "2i", 0.3637, 0.1, 0.0661], ["C", "2i", 0.3869, 0.6537, 0.052], ["C", "2i", 0.3693, 0.5664, 0.8108], ["C", "2i", 0.4471, 0.6795, 0.9521], ["H", "2i", -0.0155, 0.3729, 0.4098], ["H", "2i", 0.0354, 0.6719, 0.8372], ["H", "2i", 0.124, 0.2227, 0.1746], ["H", "2i", 0.171, 0.5817, 0.369], ["H", "2i", 0.1741, 0.0247, 0.3128], ["H", "2i", 0.182, 0.9038, 0.036], ["H", "2i", 0.161, 0.0713, 0.5511], ["H", "2i", 0.1524, 0.275, 0.4204], ["H", "2i", 0.2036, 0.4981, 0.0882], ["H", "2i", 0.1687, 0.3481, 0.6608], ["H", "2i", 0.3174, 0.9032, 0.3301], ["H", "2i", 0.2828, 0.5791, 0.5301], ["H", "2i", 0.3395, 0.1286, 0.8914], ["H", "2i", 0.3403, 0.4822, 0.3827], ["H", "2i", 0.3089, 0.9531, 0.5706], ["H", "2i", 0.3806, 0.1384, 0.5615], ["H", "2i", 0.4484, 0.7414, 0.1615], ["H", "2i", 0.4188, 0.5827, 0.7342], ["O", "2i", 0.026, 0.7721, 0.0901], ["O", "2i", 0.0629, 0.8089, 0.3121], ["O", "2i", 0.1509, 0.9661, 0.7658], ["N", "2i", 0.2185, 0.9654, 0.9832], ["N", "2i", 0.4117, 0.1837, -0.0023], ["S", "2i", 0.4627, 0.1374, 0.2339]], "relaxed_in": "r²SCAN+rVV10", "starting_structure": "a measured one from the Crystallography Open Database"}, "ground_state": {"method": "r²SCAN+rVV10", "program": "dft", "energy_above_hull_meV_per_atom": 151, "magnetic_order": "none"}, "notes_on_the_results": {"notes": ["Every transition is moved up by 0.86 eV, which makes the least direct gap 3.61 eV, as in HSE06. That is also its band gap, to within 0.02 eV.", "The transition across r²SCAN+rVV10's least direct gap, at Γ, is forbidden or nearly so: its Kane energy 2|p|²/m is under 0.01 eV. The first transition at that point whose mean Kane energy is 1 eV or more lies 0.46 eV higher.", "Some polarisation reaches 1 per μm at 3.64 eV, and at 4.57 eV all of them do, a spread of 0.93 eV. The first polarisation lies at 39° from b and the last at 20° from c, 53° apart. In between, the strongest absorption falls back to 1.2 per μm, at 3.86 eV.", "Up to 11 eV, the mean ε₂, smoothed by 0.1 eV, has 5 peaks, of which the lowest in energy and the most prominent are 3.2 at 4.1 eV, 2.6 at 4.9 eV, 2.1 at 6.3 eV and 1.5 at 8.5 eV.", "The remaining notes are on the crystal's structure and ground state.", "The crystal's relaxation moved far from the starting structure.", "Its cell's b ends 7% shorter than in the measured structure from which it began. The calculation leaves out thermal and zero-point expansion."]}, "run_times": {"this_property": ["HSE06 single point with band energies (76 atoms, 12 k-points, bands at 4 k-points): 33 s on 32 vCPUs (Intel Xeon).", "r²SCAN+rVV10 single point with independent-particle optics (76 atoms, 36 k-points, 285 bands, k·p interpolation between the k-points): 99 s on 16 vCPUs (Intel Xeon).", "r²SCAN+rVV10 single point with independent-particle optics (76 atoms, 36 k-points, 1 k-point for the optics, 105 empty bands): 36 s on 16 vCPUs (AMD EPYC).", "Together these used 54 vCPU-minutes."]}}